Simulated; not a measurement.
{"step": "Ga–O + H₂O → Ga–OH + H–O", "site": "one of the stack's own Ga–O bonds", "place": "0.0 Å into the GaN from interface 1, the Ga face, (0001), of GaN under SiO₂", "stack": "SiO₂ on the polar faces of GaN", "series": ["the reactions of one bond (at Ga136–O153, one of the stack's own Ga–O bonds) in a stack of SiO₂ on the polar faces of GaN, by the reagent", "the step X–Y + H₂O → X–OH + H–Y (X and Y are the bond's own atoms), at the bonds of one interface in a stack of SiO₂ on the polar faces of GaN, at interface 1, the Ga face, (0001), of GaN under SiO₂"], "model": "The clean cell has 266 atoms and is 11.5 × 11.5 Å in the plane. It repeats 12 Å of GaN and 13 Å of amorphous SiO₂, with no vacuum. In the plane the GaN has r²SCAN's lattice constant (a = 3.184 Å). The film is one small, fully bonded network of about 2.3 g/cm³, which stands in for the glass. Interface 1 has 12 Ga–O bonds to the film. Interface 2 has seven N–Si and four N–Ga bonds to the film, with four Ga atoms in the film beside it. Both faces' bonding was chosen by counting electrons, to fill every bond and to offset the crystal's polarisation. The cell has one threefold Ga atom and three threefold O atoms. The cell is one of 48 networks that were annealed by switching bonds under a model of springs, with six H atoms on chosen sorts of site. The learned potential PET-MAD relaxed the lowest, and r²SCAN chose among eight for a low energy, a clean gap, a small field in the channel and a usual density. The cell was aged until 47 anneals and pushes with PET-MAD proposed nothing that r²SCAN put 0.01 eV lower. r²SCAN then relaxed its atoms and its period. A real interface has many local structures, and this is only one.", "method": "Plane-wave PAW DFT in our DFT code, with waves that fade out about a cutoff of 510 eV and end at 561, the one k-point (¼, ¼, ¼) and 0.01 eV of Gaussian smearing. A model of springs sketched routes for this step, with its possible partners and the sides from which they meet. A learned potential followed those, and proposed 3 routes. The meta-GGA r²SCAN took a single point at each one's top, and relaxed the ends of each, with all atoms free in a fixed lattice. It ran a climbing-image nudged elastic band of five inner images on 1 of them. The screened hybrid HSE06 then relaxed that route's ends and band again. The values in the double range-separated hybrid HISS are single points on HSE06's structures. The values in r²SCAN+rVV10 and the GGA RPBE are single points on r²SCAN's structures. The periodic images of each stage's fitted dipole are removed by this study's own model of layered dielectrics. Every functional's start, top and end were solved with a search for lower electronic states. This is one step at one site of one model, and another mechanism can be lower. The energies have no vibrations, tunnelling or temperature.", "known_errors": "Against 10 measured activation energies of H₂'s reaction with dangling bonds and of the H's loss, with zero-point terms, HSE06 was 0.35 eV off on average (16% of their size). That missed our marks, but beat predicting no change between like cases. The others' mean misses were: HISS 0.36 eV (17%), r²SCAN 0.39 eV (18%). At the Si and Ge of a channel, its barriers counted from H₂ in the gas were on average 0.33 eV too low (21%), and its energies to free an H atom 0.48 eV too high (18%). Some of the measured barriers count from H₂ dissolved in the oxide, which could move that first error by 0.1 eV (6%) either way. Those are all in Si, SiGe, SiC or SiO₂, and no other material's, passivant's or step's energy was checked. In 162 cases drawn at random, a wider search from another seed found a top over 0.1 eV lower in r²SCAN for 11, by up to 1.05 eV (65% of its barrier). In 124 cases, VASP's r²SCAN barrier on the same structures differed by 0.01 eV on average (0.9%).", "notes": ["In HSE06 and r²SCAN the end lies under 0.03 eV below the top, and so is hardly a minimum."], "conventions": "The reaction energy is the end's less the start's. Each is this route's own local minimum, with the reactants or the products side by side, and their lowest form can lie well under it. Atoms keep their numbers in the clean stack, but for added ones and the site's own H, which follow those, and z runs across the layers. Each near atom is given in one periodic image, so a bond may cross the cell's edge. An IAO charge is an atom's charge in our DFT code's intrinsic atomic orbitals.", "bonds_in_HSE06": {"broken": ["O267–H269"], "formed": ["O153–H269"]}, "reverse_barrier_eV": {"HSE06": 0.0, "HISS": 0.02, "r²SCAN": 0.0, "r²SCAN+rVV10": 0.0, "RPBE": 0.01}, "eV over the neutral site alone and H₂O in the gas": {"start": {"HSE06": -1.26, "HISS": -1.42, "r²SCAN": -1.49, "r²SCAN+rVV10": -1.71, "RPBE": -0.71}, "top": {"HSE06": -1.12, "HISS": -1.25, "r²SCAN": -1.36, "r²SCAN+rVV10": -1.58, "RPBE": -0.61}, "end": {"HSE06": -1.13, "HISS": -1.27, "r²SCAN": -1.36, "r²SCAN+rVV10": -1.58, "RPBE": -0.62}}, "agreement_of_the_functionals": {"spread_of_the_barrier": "0.07 eV, or 50% of HSE06's barrier", "all_give_the_reaction_energy_one_sign": true}, "paths": {"HSE06": {"distance_along_it_angstrom": [0.0, 0.19, 0.36, 0.52, 0.69, 0.86, 1.02], "uncorrected_energy_eV": [0.0, 0.0, 0.02, 0.04, 0.1, 0.14, 0.13], "lengths_angstrom": {"O153–H269": [1.74, 1.66, 1.58, 1.48, 1.32, 1.14, 1.06], "O267–H269": [0.99, 1.0, 1.01, 1.03, 1.11, 1.28, 1.42]}}, "r²SCAN": {"distance_along_it_angstrom": [0.0, 0.16, 0.34, 0.53, 0.74, 0.88, 1.0], "uncorrected_energy_eV": [0.0, 0.0, 0.01, 0.04, 0.11, 0.13, 0.13], "lengths_angstrom": {"O153–H269": [1.77, 1.69, 1.6, 1.49, 1.28, 1.14, 1.07], "O267–H269": [0.99, 1.0, 1.02, 1.04, 1.15, 1.29, 1.41]}}}, "hydrogen's_vibrations_in_r²SCAN": {"moving_atoms_with_all_others_held": ["H269"], "harmonic_modes_per_cm": {"start": [716, 1249, 3160], "top": [726, 1269, 1610], "end": [989, 1417, 1891]}, "note": "The top's unstable mode needs atoms that are held here, so it isn't among these, and the top's zero-point term keeps a mode too many.", "zero_point_energy_to_add_eV": {"barrier": {"H": -0.094, "D": -0.067}, "reverse_barrier": {"H": -0.043, "D": -0.03}, "reaction_energy": {"H": -0.051, "D": -0.036}}}, "electrons_in_HSE06": {"gap of GaN, eV": 3.21, "start": {"iao_charges": {"O267": -0.65, "H268": 0.41, "H269": 0.41, "Ga136": 0.94, "O153": -0.88}}, "top": {"iao_charges": {"O267": -0.73, "H268": 0.4, "H269": 0.38, "Ga136": 0.93, "O153": -0.79}}, "end": {"iao_charges": {"O267": -0.76, "H268": 0.39, "H269": 0.38, "Ga136": 0.93, "O153": -0.77}}}, "ends_in_HSE06": {"start": [{"atom": "O267", "bonds_angstrom": {"H268": 0.984, "H269": 0.99, "Ga136": 1.963}, "bond_angles_degrees": [103.6, 109.1, 129.7]}, {"atom": "H268", "bonds_angstrom": {"O267": 0.984}}, {"atom": "H269", "bonds_angstrom": {"O267": 0.99}}, {"atom": "Ga136", "bonds_angstrom": {"N122": 1.916, "N129": 1.919, "N121": 1.944, "O267": 1.963}, "bond_angles_degrees": [90.5, 108.2, 110.1, 112.0, 117.5, 117.7]}, {"atom": "O153", "bonds_angstrom": {"Si185": 1.633, "Ga150": 1.859}, "bond_angles_degrees": [117.5]}], "end": [{"atom": "O267", "bonds_angstrom": {"H268": 0.964, "Ga136": 1.844}, "bond_angles_degrees": [125.0]}, {"atom": "H268", "bonds_angstrom": {"O267": 0.964}}, {"atom": "H269", "bonds_angstrom": {"O153": 1.058}}, {"atom": "Ga136", "bonds_angstrom": {"O267": 1.844, "N122": 1.923, "N129": 1.951, "N121": 1.965}, "bond_angles_degrees": [91.7, 108.7, 109.7, 112.5, 116.2, 117.2]}, {"atom": "O153", "bonds_angstrom": {"H269": 1.058, "Si185": 1.688, "Ga150": 1.966}, "bond_angles_degrees": [103.1, 112.1, 117.1]}]}, "near_atoms_in_HSE06_angstrom": {"start": {"H269": [0.49, 0.29, 0.22], "O153": [-0.94, -0.64, -0.12], "O267": [1.06, 1.05, -0.07], "H268": [1.07, 1.73, 0.64], "Si185": [-1.96, 0.28, 0.77], "Ga136": [0.64, 1.23, -1.98], "O228": [-1.06, 1.1, 1.87], "Ga150": [-1.48, -1.08, -1.85], "N129": [-1.1, 0.7, -2.57], "O154": [1.8, -2.27, 0.02], "O238": [-2.69, 1.37, -0.16], "Ga142": [1.57, -1.93, -1.75], "N121": [1.99, -0.1, -2.41], "N135": [-0.22, -2.47, -2.39], "O243": [-2.99, -0.77, 1.43], "O226": [0.92, 2.81, 2.01], "Si189": [-0.69, 2.61, 2.33], "N122": [0.99, 3.04, -2.5], "H156": [2.77, 3.47, -0.33], "O266": [3.46, 2.37, 1.72], "Ga114": [-1.15, 0.68, -4.49], "Si198": [2.42, 3.45, 2.31], "Ga106": [1.96, -0.1, -4.42], "Ga138": [2.78, 3.55, -1.87], "N91": [0.64, 1.19, -5.07], "Ga107": [1.03, 3.01, -4.47]}, "top, those over 0.1 Å from the start": {"H269": [0.0, 0.0, 0.0], "O267": [0.91, 0.89, -0.14], "H268": [0.97, 1.54, 0.57]}, "end, those over 0.1 Å from the start": {"H269": [-0.05, -0.11, 0.0], "O267": [0.94, 0.9, -0.14], "H268": [0.99, 1.57, 0.55], "Si185": [-2.02, 0.33, 0.84]}}, "run_times": ["r²SCAN relaxation in our DFT code (266 atoms): 59 s on 16 vCPUs (AMD EPYC).", "r²SCAN single point with a search for lower states in our DFT code, 4 runs (266 to 269 atoms): 188 to 297 s each on 16 vCPUs (AMD EPYC, Intel Xeon).", "sketches of the reaction's routes from a model of springs: 5 s on 2 vCPUs (AMD EPYC).", "searches for saddles and their ends with a learned potential, and not DFT (269 atoms): 68 s on one shared H100.", "r²SCAN single point in our DFT code, 3 runs (269 atoms): 68 to 81 s each on 16 vCPUs (AMD EPYC, AMD EPYC 9755).", "r²SCAN relaxation of a reaction's end in our DFT code, 6 runs (269 atoms): 85 to 702 s each on 16 vCPUs (AMD EPYC, Intel Xeon).", "r²SCAN elastic band in our DFT code (269 atoms): 818 s on 16 vCPUs (Intel Xeon).", "HSE06 relaxation in our DFT code (266 atoms): 371 s on 16 vCPUs (AMD EPYC).", "HSE06 single point with a search for lower states in our DFT code (266 atoms): 41 s on one H200.", "HSE06 relaxation of a reaction's end in our DFT code, 2 runs (269 atoms): 370 to 562 s each on 16 vCPUs (AMD EPYC, AMD EPYC 9755).", "HSE06 elastic band in our DFT code (269 atoms): 1,891 s on 32 vCPUs (Intel Xeon).", "HSE06 single point with a search for lower states in our DFT code, 3 runs (269 atoms): 875 to 1,272 s each on 32 vCPUs (AMD EPYC, Intel Xeon).", "HISS single point with a search for lower states in our DFT code, 3 runs (269 atoms): 832 to 1,087 s each on 32 vCPUs (AMD EPYC).", "HISS single point with a search for lower states in our DFT code (266 atoms): 93 s on one H200.", "RPBE single point with a search for lower states in our DFT code, 4 runs (266 to 269 atoms): 130 to 192 s each on 16 vCPUs (AMD EPYC, Intel Xeon).", "r²SCAN+rVV10 single point with a search for lower states in our DFT code, 4 runs (266 to 269 atoms): 147 to 254 s each on 16 vCPUs (AMD EPYC, Intel Xeon).", "r²SCAN displacements of hydrogen in our DFT code, 3 runs (269 atoms): 280 to 523 s each on 16 vCPUs (AMD EPYC 9755, Intel Xeon)."]}